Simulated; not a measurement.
{"formula": "Zn4TeSe3", "space_group": "R3m", "property": "barrier to an ion's migration", "of": {"ion": "Zn", "charge": 2, "mechanism": "vacancy", "path": "the easiest"}, "method": {"name": "r²SCAN+rVV10 in a supercell, on paths from nudged elastic bands in the learned potential PET-MAD", "program": "The DFT code, with UPET 0.3.1 and ASE 3.30 for the paths", "known_error": "For doubly charged ions in crystals without moments we have compared only four barriers with measurements, which plain r²SCAN missed by 0.1 to 0.3 eV, three of them too low."}, "notes": ["The barrier is the least energy, above the lowest form of one isolated vacancy, at which the hops that were found join into an endless path. The energy to make the vacancy, its binding to other defects, and zero-point motion are left out.", "The supercell has 128 atoms and repeats every 16.3 Å, with the crystal's lattice held. The vacancy is made by removing Zn²⁺, against a uniform background charge, so no polaron goes with it.", "The potential's own figures and the size corrections come from structures that the learned potential PET-MAD relaxed and DFT didn't. The potential was trained on r²SCAN, and has no notion of charge.", "Each energy has its own size correction, for the strain between the defect and its periodic copies, which the potential finds in a cell of 256 atoms. The nearest copies lie hardly farther off in the larger cell, so it shows only part of the strain.", "An element's sites are numbered in the order in which the structure lists them.", "The search follows a limited number of forms and hops, and can miss a lower path.", "Fixed settings of the search for hops, unless a run says otherwise: BFGS relaxes the defect's forms to 0.015 eV/Å or for 150 steps, whichever comes first. Each hop is first relaxed halfway along, in up to 5 of the roomiest ways past the atoms in between. Only hops that may bear on a barrier, and a few more, get a band, by one of those ways. Another way gets one only if its middle lies below that band's top, so a lower way can be missed. A band starts with 5 to 9 images between its ends, and has springs of 1 eV/Å² and the improved tangent. FIRE moves it to 0.3 eV/Å or for 25 steps, and then, with its top image climbing and looser limits for the others, to 0.04 eV/Å or for 80 steps. A band that passes a resting place is split there. A top image that hasn't settled is then moved on its own, by BFGS. A hop is given up if its ends relax to other places, if over 0.12 eV/Å is left on its top image, or if an atom jumps over 2.2 Å between images. In a larger cell BFGS relaxes each form and saddle to 0.01 eV/Å or for 110 steps, with a saddle kept from moving along its band. Any band still running 120 minutes into the search is stopped, and so is any relaxation at 180 minutes.", "Fixed settings of DFT's correction of a hop: it takes up to 10 quasi-Newton steps, which start from the potential's force constants and move no atom over 0.2 Å. They end once the next is predicted to change the energy by under 0.02 eV, or 0.06 after the last that is allowed, and that change is added. A saddle whose first forces reach 0.15 eV/Å (rms) is also tested by a step off it, if any step is left.", "The values leave out spin–orbit coupling.", "The remaining notes are on the crystal's structure and ground state.", "Without spin–orbit coupling, a narrow gap in r²SCAN+rVV10 of a compound of Sb, Te, Hg or Tl can be too wide as well as too narrow.", "With spin–orbit coupling a gap in r²SCAN+rVV10 is usually too narrow, so it needn't be nearer the real one than the gap without."], "caution": "Some of these results are doubtful; see the notes after them.", "structure": {"cell": {"a": 4.07, "c": 39.843}, "sites": [["Zn", "3a", 0, 0, 0], ["Zn", "3a", 0, 0, 0.2418], ["Zn", "3a", 0, 0, 0.4943], ["Zn", "3a", 0, 0, 0.7469], ["Te", "3a", 0, 0, 0.3077], ["Se", "3a", 0, 0, 0.061], ["Se", "3a", 0, 0, 0.5557], ["Se", "3a", 0, 0, 0.8083]], "relaxed_in": "r²SCAN+rVV10", "starting_structure": "a calculated one from the Alexandria database"}, "values": {"barrier_eV": 1.25, "path_crosses_the_crystal": "in the ab plane", "hops_calculated_in_DFT": [{"between": "Zn1 and Zn1", "length_Å": 4.07, "direction": "along a", "saddle_above_the_lowest_form_eV": 1.25}], "energy_above_the_lowest_form_eV": {"Zn2": 0.0, "Zn1": 0.04}, "neighbours_of_the_moving_ion": {"at_the_limiting_saddle": "3 Te at 2.48 to 2.83 Å and 2 Se at 2.78 Å", "nearest_other_atom_there": "Zn at 3.10 Å", "nearest_Te_there_had_they_not_moved": "2.20 to 3.04 Å", "nearest_Te_when_it_is_on_its_lattice_site": "3 at 2.56 Å"}, "size_correction_in_the_barrier_eV": 0.04, "by_the_learned_potential_alone": {"barrier_eV": 1.18, "energies_along_the_limiting_hop_without_size_correction_eV": [0.0, 0.2, 0.68, 1.06, 1.16, 1.07, 0.72, 0.22, 0.0], "limiting_hop_bows_by_Å": 0.8}}, "ground_state": {"method": "r²SCAN+rVV10", "program": "dft", "energy_above_hull_meV_per_atom": 23, "magnetic_order": "none"}, "notes_on_the_results": {"notes": ["As the potential relaxes it, without DFT, the vacancy is lowest at Zn1. It is 0.12 eV higher at Zn2, 0.22 eV higher at Zn4 and 0.25 eV higher at Zn3.", "The potential's figures are counted from its own lowest form, which it puts 0.12 eV below the one that is lowest in r²SCAN+rVV10.", "For the vacancy, DFT's energy is that of a structure which the potential relaxed and DFT didn't, since DFT's forces on it were already small.", "On the potential's vacancy and saddle, r²SCAN+rVV10 found forces of 0.09 eV/Å (rms). Relaxing the saddle in r²SCAN+rVV10 moved atoms by up to 0.14 Å. That took 1 step for the saddle.", "Of 12 candidate hops, the potential has a finished band for 9. With no correction for the cell's size, it has the limiting hop's top at 1.16 eV. The lowest hops that this calculation left to the potential are one from Zn1 to Zn4, of 3.97 Å, with its top at 1.43 eV; one from Zn2 to Zn2, of 4.07 Å along a, at 1.43 eV; one from Zn2 to Zn3, of 3.99 Å, at 1.46 eV. Those with no finished band include one from Zn1 to Zn4, of 5.68 Å, whose roughly relaxed middle lies at 2.03 eV.", "Joining hops into one network in all three directions takes 1.33 eV, by a calculation that rests partly on structures which only the potential relaxed.", "In the supercell the potential has 1.16 eV for the saddle that limits its own easiest path, and on the same structures, with no atom moved, a second potential, PET-OMat, has 0.95 eV."]}, "run_times": {"this_property": ["The learned potential PET-MAD, relaxations and nudged elastic bands for a vacancy's hops, then single points of the smaller cell in PET-OMat (127 atoms, at least 9 paths, minima and saddles relaxed again with 255 atoms): 8.9 min on 16 vCPUs (AMD EPYC).", "The learned potential PET-MAD, finite-difference Hessian to precondition DFT's steps, 3 runs (127 atoms): 1.8 to 1.9 min each on 4 vCPUs (Intel Xeon), summing to 5.7 min.", "r²SCAN+rVV10 single point, 5 runs (127 atoms, 1 k-point, charged cell): 43 to 58 s each on 16 vCPUs (AMD EPYC), summing to 4.3 min.", "Together these used 3.9 vCPU-hours."]}}